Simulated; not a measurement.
{"formula": "Cs3Eu4Cl12", "space_group": "Im-3", "property": "lattice thermal conductivity", "of": {"temperature_K": 600}, "method": {"name": "the phonons' Boltzmann equation by relaxation times, with three-phonon and isotope scattering but none by electrons or spins, and wave-like tunnelling between branches, on forces from r²SCAN+rVV10", "program": "The DFT code and phono3py 4.13, with our own scripts for the force constants", "known_error": "In our tests near 300 K, some in PBEsol, crystals that were too anharmonic for this method or had imaginary modes came out at 0.3 to 4 times the measured value."}, "notes": ["The crystal is taken as perfectly ordered, and any mixing of its elements on one kind of site, as in a solid solution, would usually lower the conductivity, and greatly if their masses differ widely.", "The forces are those of the ferromagnetic state that was calculated, at 0 K. Heat that the spins carry is left out, and so is their scattering of phonons. That scattering would lower the lattice's part, above all where the spins are disordered. In r²SCAN+rVV10 the crystal has no gap, or one of under 0.1 eV. Heat that electrons carry, which is most of a good metal's, is left out, and so is their scattering of phonons. In our test, InAs, InSb and black phosphorus, whose calculated gaps are under 0.1 eV, came within 13% of their measured conductivities. Cu, TiC and θ-TaN came within 15% of the lattice's part in published calculations that have that scattering, but W was 4 times as high. Al was about 2 to 3.5 times as high as published even without it. TiN, HfN, TaC and NbC, which were checked for their high values, were 4 to 9 times as high as published lattice parts.", "The supercells' electrons are smeared by 0.2 eV, which weakens any anomaly that comes from the Fermi surface.", "Wavevectors q are in the reciprocal axes of the conventional cell.", "The remaining notes are on the crystal's structure and ground state.", "r²SCAN puts Eu's filled 4f levels too high, which narrows the gap of a compound of divalent Eu or closes it, and its volume can be 5% too small.", "Going by its formulas, the lowest mixture of competing phases holds more trivalent Eu than the crystal does. r²SCAN binds that ion too weakly, and so puts the crystal too low against that mixture, by up to about 30 meV per atom.", "Without a U, r²SCAN+rVV10 can turn an insulating oxide or halide with moments into a metal."], "caution": "Some of these results are doubtful; see the notes after them.", "values": {"conductivity_W_per_m_K": null}, "structure": {"cell": {"a": 11.059}, "sites": [["Cs", "6b", 0, 0.5, 0.5], ["Eu", "8c", 0.25, 0.25, 0.25], ["Cl", "24g", 0, 0.2378, 0.2804]], "relaxed_in": "r²SCAN+rVV10", "starting_structure": "a guess, made by putting other elements into another crystal's structure, and relaxing or resizing it with learned potentials"}, "ground_state": {"method": "r²SCAN+rVV10", "program": "dft", "energy_above_hull_meV_per_atom": 9, "magnetic_order": "ferromagnetic", "kind_of_order_is_decided_in_this_method": false}, "notes_on_the_results": {"notes": ["The conductivity isn't settled, since the fitted force constants give imaginary phonons, among them one of 6i cm⁻¹ at q = (5/6, 1/6, 1/6) (in the Brillouin zone of Im-3), with 60% of its kinetic energy on Cl, 28% on Cs and 12% on Eu, which may be the fit's error or a real instability.", "With the imaginary modes simply left out, phono3py gives 0.19 W/(m K) at 600 K, as a mean over directions. That is by relaxation times and tunnelling, and without four-phonon scattering. It may be far off, and counts as no value. In our test in DFT, five real crystals with modes of up to 110i cm⁻¹ came out at 0.3 to 1.9 times their measured conductivities.", "Its stability wasn't tested further by a spectrum from frozen waves.", "The remaining notes are on the crystal's structure and ground state.", "The magnetic order is undecided, since the lowest states are too close to rank with confidence.", "r²SCAN+rVV10 can choose the wrong magnetic order in a metal."]}, "run_times": {"this_property": ["Drawing of randomly displaced supercells: 1 s on 4 vCPUs (AMD EPYC).", "r²SCAN+rVV10 single point, 54 runs (spin-polarised): from 44 s (57 atoms, 9 k-points) to 16 min (57 atoms, 32 k-points) on 16 vCPUs, summing to 4.0 h.", "phono3py, harmonic phonons, after a fit of force constants to given forces (19 atoms, 343 q-points): 20 s on 16 vCPUs (AMD EPYC).", "phono3py, phonon Boltzmann transport by relaxation times with three-phonon scattering, after a fit of force constants to given forces (19 atoms, 343 q-points): 74 s on 16 vCPUs (AMD EPYC).", "Together these used 64 vCPU-hours."]}}